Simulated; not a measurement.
{"formula": "AgSn", "space_group": "Cmcm", "property": "Bader charges", "method": {"name": "r²SCAN, with Bader's analysis of the density", "program": "our DFT code", "known_error": "In our tests on over 100 crystals, our DFT code's and VASP's mean charges of an element differed by 0.01 e in the median, and by about 0.3 e at most, in perchlorates, where our DFT code's match a calculation with all the electrons."}, "notes": ["A Bader charge is not an oxidation state: in a salt it's usually smaller, and in an alloy it also counts how the atoms share the space.", "Our own script averages the atoms' charges, and gives any maximum of the density on a bond between two like atoms of a non-metal or metalloid to those atoms.", "Electrons between the atoms, as in an electride, count as an atom's unless the density has a maximum there.", "The values leave out spin–orbit coupling.", "The remaining notes are on the crystal's structure and ground state.", "r²SCAN puts grey tin, the reference for Sn, about 0.1 eV per atom too far below white tin, the metal (against the real difference in Mehl et al., arXiv:2010.07168). So a metal's formation energy can be about 0.1 eV too high for each Sn atom, as our fit to measured intermetallics also finds, with a wide scatter. That changes its energy above the hull only where elemental Sn is a competing phase."], "caution": "The crystal's structure or ground state is in some doubt; see the notes after the results.", "structure": {"cell": {"a": 3.71, "b": 10.615, "c": 4.499}, "sites": [["Ag", "4c", 0, 0.0841, 0.25], ["Sn", "4c", 0, 0.3561, 0.25]], "relaxed_in": "r²SCAN", "starting_structure": "a calculated one from the Alexandria database"}, "values": {"mean_charges_e": {"Ag": -0.27, "Sn": 0.27}, "mean_basin_volumes_Å3": {"Ag": 20.1, "Sn": 24.2}}, "ground_state": {"method": "r²SCAN", "program": "our DFT code", "energy_above_hull_meV_per_atom": 130, "magnetic_order": "none"}, "notes_on_the_results": {"notes": ["The remaining notes are on the crystal's structure and ground state.", "Another structure of this formula, one built by analogy with a form of AuSn, in space group P6_3/mmc, lies 30 meV per atom below the crystal."]}, "run_times": {"this_property": ["Our DFT code, r²SCAN single point with Bader charges (4 atoms, 2,400 k-points): 24 s on 4 vCPUs (AMD EPYC)."]}}